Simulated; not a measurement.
{"material": "amorphous SiO₂/largely crystalline HfO₂ with an oxide layer of 50% Ac and 50% Ge", "family": "dipole layers between amorphous silica and largely crystalline hafnia", "design": {"dopant": "Ge", "codopant": "Ac", "share": 50}, "added_cations_1e14_per_cm2": {"Ac": 3.63, "Ge": 3.63}, "method": "Learned potentials made this structure. NEP89 quenched the two films, and PET-MAD relaxed them, and then, with every mass set to 25 u, melted the middle of the stack at 5000 K, held it at 3200 K for 4.5 ps, cooled it to 1400 K in 9 ps and then to 100 K, and relaxed it. r²SCAN at 500 eV (PAW, Γ point, dipole correction) then relaxed it for up to 12 steps, towards 0.12 eV/Å. Atoms tagged 0 stayed where the potentials put them, and those tagged 2 moved as one body. The undoped stacks' and crystalline oxides' values were calculated beforehand in the DFT code, with the same PAW files. A threshold shift is the vacuum step of a blank, which is the same stack with a layer of HfO₂, less this stack's.", "check_against_measurements": "This method missed its check: for six elements, differences between mean shifts were 0.32 V off, where 0.25 was allowed and predicting no change gives 0.44. That supports a large change's direction, and not its size. The other quantities are unchecked. No measured shift was compared for Ac. No measured shift was compared for Ge.", "limits": "There is no silicon channel, gate metal or fixed charge, and the layer was put at the interface by hand. The potentials have no explicit long-range electrostatics. PET-MAD's energies favour large dipoles more than r²SCAN's do, so it probably exaggerates differences between layers. The slab's free faces can set its gap. The melt's height is fixed by an assumed volume for each oxide, which the added thickness mostly repeats.", "note": "This is one small glass. Its step scatters from glass to glass by 0.6 to 1.2 V, depending on the layer, so only the mean of many is a prediction. A state's shares are as the DFT code divides it among the atoms, and another division would give other shares.", "zero_of_the_shifts": "The blank only adds HfO₂ to HfO₂, which should shift nothing, yet its vacuum step lies 0.26 ± 0.05 V from that of the stack with no layer, for an unknown cause. So the zero of these shifts is unsure by about that much, and those from the blank were mostly more negative than the measured ones.", "threshold_shift_of_all_cells_V": {"mean": -0.442, "standard_error": 0.082, "cells": 124, "mean_from_the_stack_with_no_layer": -0.177}, "r2SCAN": {"vacuum_step_hafnia_less_silica_eV": -1.909, "slab_gap_eV": 3.958, "highest_filled_state_shares": {"O": 0.95, "Si": 0.03, "Hf": 0.0, "Ge": 0.0, "Ac": 0.02}, "lowest_empty_state_shares": {"O": 0.43, "Si": 0.0, "Hf": 0.53, "Ge": 0.03, "Ac": 0.0}, "threshold_shift_V": 0.207, "largest_force_left_eV_per_angstrom": 0.992, "dopants": {"Ac": {"effective_coordination_number": 6.01, "oxygen_bond_angstrom": 2.568, "share_of_its_oxygens_on_Si": 0.59, "share_of_its_oxygens_on_Hf": 0.45}, "Ge": {"effective_coordination_number": 3.95, "oxygen_bond_angstrom": 1.753, "share_of_its_oxygens_on_Si": 0.13, "share_of_its_oxygens_on_Hf": 0.67}}, "Si_O_Si_bridges": 42, "oxygens_on_one_Si": 12, "O_O_bonds": 0}, "structure_from_the_learned_potentials": {"cell_angstrom": [10.5, 10.5, 29.0], "elements": "O O O O O Si Si Si Si O Si Si O O O O O O O O Si Si O O Si Si O O O O Si O O Si Si O O Si O O Si Si Si Si O Si O O O O O O Si Si O O O Si O O O O O Si O O O O O Si O O Hf O Hf Hf Hf Hf O O O O O O O O O O O Hf O O O O O O O O O O O O O O Hf Hf Hf O O O O O Hf Hf Hf O O O O O Hf Hf Hf Hf Hf Hf O Hf O Hf Hf O O O O O Hf Hf O O Hf O O O O O O Ge Ac Ac Ac O O O O O O Ge O Ge O O O O Ac Ge", "tags": "0110100111100100111001010110001111000011111110111000011100000000001110012211112111212112212221211212122112122121212112121221222211221111212221121111111111111111111111", "positions_angstrom": [[1.5, 6.109, 8.391], [1.99, 1.516, 12.307], [0.463, 9.947, 11.176], [9.453, 1.032, 5.064], [3.464, 4.242, 17.597], [4.208, 8.184, 6.069], [9.647, 2.476, 5.859], [2.976, 0.891, 16.829], [10.182, 8.446, 11.245], [3.888, 9.359, 10.467], [8.1, 4.707, 9.266], [3.072, 6.487, 8.258], [7.533, 4.379, 7.76], [9.428, 3.96, 12.765], [8.498, 3.562, 5.445], [2.8, 2.696, 7.383], [8.787, 4.644, 15.852], [0.494, 3.182, 10.79], [3.048, 7.699, 12.225], [9.347, 2.106, 7.422], [7.524, 4.675, 6.174], [9.51, 3.065, 11.423], [7.769, 8.031, 7.503], [4.128, 3.096, 19.692], [6.704, 9.218, 7.532], [0.011, 6.597, 8.668], [7.246, 5.78, 12.758], [3.265, 4.152, 5.299], [8.193, 6.123, 5.789], [9.105, 8.671, 5.263], [1.91, 2.39, 10.992], [9.277, 1.503, 11.914], [9.202, 0.644, 9.54], [5.489, 1.025, 12.491], [9.963, 10.041, 5.575], [0.976, 9.902, 5.056], [5.645, 8.907, 6.348], [2.952, 1.328, 8.248], [5.708, 0.699, 10.898], [3.009, 3.594, 11.076], [6.332, 6.016, 11.473], [4.026, 7.761, 10.965], [9.467, 0.179, 11.033], [4.079, 3.895, 12.235], [9.558, 5.369, 9.044], [2.338, 2.895, 5.826], [8.72, 9.241, 11.326], [3.596, 6.762, 9.758], [4.53, 0.01, 13.207], [3.351, 7.867, 7.422], [0.69, 3.065, 5.694], [9.98, 10.101, 7.198], [4.397, 5.188, 5.937], [5.014, 10.292, 9.723], [5.976, 9.23, 8.983], [3.354, 4.41, 13.61], [5.934, 4.643, 5.734], [2.359, 10.478, 5.671], [3.961, 5.355, 7.505], [3.424, 9.337, 5.249], [2.252, 0.192, 7.303], [2.692, 1.472, 5.076], [4.458, 0.77, 8.511], [8.807, 7.499, 6.396], [10.143, 7.243, 7.259], [4.354, 6.725, 5.322], [10.402, 7.666, 9.868], [8.391, 3.45, 10.289], [7.089, 5.697, 10.047], [9.003, 0.622, 7.979], [7.481, 0.161, 7.549], [5.108, 4.943, 11.631], [3.982, 4.907, 23.515], [5.132, 3.156, 23.94], [7.949, 8.348, 19.853], [8.007, 1.62, 19.783], [2.645, 4.654, 19.595], [3.082, 1.343, 19.848], [10.382, 3.166, 23.944], [7.333, 10.217, 20.26], [1.816, 8.309, 18.117], [9.886, 8.671, 19.43], [2.69, 3.164, 23.891], [1.645, 3.072, 20.262], [5.452, 4.908, 22.126], [6.126, 4.991, 18.361], [8.686, 3.574, 18.806], [5.451, 8.409, 22.124], [10.378, 10.165, 23.939], [9.961, 8.844, 15.65], [7.936, 10.163, 23.89], [7.978, 8.413, 21.932], [5.453, 1.411, 22.121], [0.657, 10.168, 16.501], [2.687, 10.161, 23.887], [9.042, 6.321, 19.666], [9.782, 1.262, 18.984], [2.731, 1.416, 21.932], [2.56, 1.937, 15.666], [2.729, 8.415, 21.927], [6.721, 3.105, 20.33], [5.129, 10.16, 23.936], [5.127, 6.658, 23.939], [9.269, 7.091, 14.62], [5.484, 6.899, 17.867], [1.317, 10.166, 22.414], [5.25, 3.156, 17.893], [7.98, 4.912, 21.934], [10.378, 6.662, 23.94], [9.699, 7.199, 17.074], [7.935, 6.666, 23.89], [4.276, 1.376, 17.659], [6.57, 3.16, 22.414], [0.233, 6.766, 18.812], [1.32, 3.166, 22.416], [1.54, 10.15, 20.233], [6.656, 6.804, 20.216], [7.982, 1.415, 21.933], [8.785, 9.767, 17.234], [7.939, 3.163, 23.891], [0.313, 10.203, 18.495], [3.98, 8.409, 23.512], [9.23, 8.412, 23.518], [7.603, 4.899, 19.797], [6.566, 6.659, 22.415], [9.233, 4.912, 23.518], [2.686, 6.664, 23.883], [3.985, 1.409, 23.515], [1.612, 6.693, 20.308], [3.176, 3.827, 15.56], [6.568, 10.161, 22.414], [0.201, 8.415, 22.128], [4.029, 6.832, 19.299], [4.002, 7.265, 16.564], [0.241, 7.699, 12.507], [4.093, 10.089, 19.824], [9.234, 1.415, 23.519], [3.02, 8.453, 19.915], [0.203, 1.418, 22.128], [2.731, 4.91, 21.93], [1.315, 6.664, 22.411], [1.006, 4.989, 18.393], [3.29, 9.917, 16.215], [0.201, 4.914, 22.126], [5.59, 7.456, 11.323], [1.922, 1.103, 18.107], [5.268, 3.506, 15.898], [7.07, 10.198, 17.332], [0.568, 5.642, 13.547], [7.185, 3.834, 14.082], [10.255, 3.112, 17.043], [6.495, 8.72, 18.223], [5.012, 2.606, 12.655], [6.884, 6.689, 16.373], [2.194, 1.512, 9.652], [9.13, 9.972, 14.276], [6.947, 1.211, 13.267], [8.519, 6.342, 16.01], [1.438, 7.982, 15.223], [2.616, 8.31, 16.477], [1.315, 4.511, 15.536], [6.602, 10.321, 15.661], [8.509, 2.046, 15.379], [6.884, 1.309, 18.09], [2.34, 9.825, 13.044], [7.866, 0.604, 14.655]]}, "structure_after_r2SCAN": {"cell_angstrom": [10.5, 10.5, 29.0], "elements": "O O O O O Si Si Si Si O Si Si O O O O O O O O Si Si O O Si Si O O O O Si O O Si Si O O Si O O Si Si Si Si O Si O O O O O O Si Si O O O Si O O O O O Si O O O O O Si O O Hf O Hf Hf Hf Hf O O O O O O O O O O O Hf O O O O O O O O O O O O O O Hf Hf Hf O O O O O Hf Hf Hf O O O O O Hf Hf Hf Hf Hf Hf O Hf O Hf Hf O O O O O Hf Hf O O Hf O O O O O O Ge Ac Ac Ac O O O O O O Ge O Ge O O O O Ac Ge", "tags": "0110100111100100111001010110001111000011111110111000011100000000001110012211112111212112212221211212122112122121212112121221222211221111212221121111111111111111111111", "positions_angstrom": [[1.5, 6.109, 8.391], [1.862, 1.558, 12.29], [0.432, 9.956, 11.169], [9.453, 1.032, 5.064], [3.58, 3.789, 17.219], [4.208, 8.184, 6.069], [9.647, 2.476, 5.859], [3.039, 0.42, 16.393], [10.18, 8.459, 11.286], [3.86, 9.335, 10.452], [8.104, 4.73, 9.247], [3.072, 6.487, 8.258], [7.533, 4.379, 7.76], [9.503, 3.979, 12.613], [8.498, 3.562, 5.445], [2.8, 2.696, 7.383], [8.827, 4.203, 15.939], [0.414, 3.086, 10.611], [2.919, 7.602, 12.159], [9.347, 2.106, 7.422], [7.524, 4.675, 6.174], [9.472, 3.043, 11.319], [7.769, 8.031, 7.503], [4.173, 2.584, 19.296], [6.704, 9.218, 7.532], [0.017, 6.591, 8.683], [6.894, 5.552, 12.73], [3.265, 4.152, 5.299], [8.193, 6.123, 5.789], [9.105, 8.671, 5.263], [1.825, 2.383, 10.952], [9.211, 1.499, 11.875], [9.203, 0.648, 9.528], [5.504, 1.007, 12.338], [9.963, 10.041, 5.575], [0.976, 9.902, 5.056], [5.645, 8.907, 6.348], [2.952, 1.328, 8.248], [5.791, 0.61, 10.788], [2.819, 3.67, 11.133], [6.233, 5.951, 11.346], [3.962, 7.742, 10.959], [9.424, 0.166, 11.014], [4.173, 3.907, 12.0], [9.583, 5.345, 9.024], [2.338, 2.895, 5.826], [8.703, 9.197, 11.225], [3.568, 6.758, 9.743], [4.526, 0.043, 13.084], [3.351, 7.867, 7.422], [0.69, 3.065, 5.694], [9.98, 10.101, 7.198], [4.397, 5.188, 5.937], [4.992, 10.237, 9.678], [5.941, 9.162, 8.951], [3.67, 4.482, 13.443], [5.934, 4.643, 5.734], [2.359, 10.478, 5.671], [3.961, 5.355, 7.505], [3.424, 9.337, 5.249], [2.252, 0.192, 7.303], [2.692, 1.472, 5.076], [4.458, 0.77, 8.511], [8.807, 7.499, 6.396], [10.143, 7.243, 7.259], [4.354, 6.725, 5.322], [10.499, 7.544, 10.011], [8.318, 3.437, 10.229], [7.208, 5.829, 10.021], [9.003, 0.622, 7.979], [7.481, 0.161, 7.549], [5.028, 4.86, 11.052], [4.08, 4.399, 23.05], [5.23, 2.648, 23.475], [8.034, 7.863, 19.355], [8.147, 1.13, 19.348], [2.75, 4.176, 19.158], [3.076, 0.825, 19.361], [10.48, 2.658, 23.479], [7.424, 9.702, 19.837], [1.919, 7.854, 17.654], [9.996, 8.14, 19.068], [2.788, 2.656, 23.426], [1.707, 2.57, 19.806], [5.55, 4.4, 21.661], [6.243, 4.442, 17.938], [8.91, 2.978, 18.602], [5.549, 7.901, 21.659], [10.476, 9.657, 23.474], [10.006, 8.312, 14.87], [8.034, 9.655, 23.424], [8.076, 7.905, 21.467], [5.551, 0.903, 21.656], [0.596, 9.646, 15.864], [2.785, 9.653, 23.422], [9.066, 5.819, 18.974], [9.845, 0.666, 18.464], [2.829, 0.908, 21.466], [2.666, 1.528, 15.281], [2.827, 7.907, 21.462], [6.77, 2.591, 19.863], [5.227, 9.652, 23.471], [5.225, 6.15, 23.474], [9.327, 6.415, 14.269], [5.585, 6.374, 17.515], [1.415, 9.658, 21.948], [5.386, 2.589, 17.575], [8.078, 4.404, 21.469], [10.476, 6.154, 23.475], [9.998, 6.893, 16.594], [8.033, 6.158, 23.425], [4.267, 0.86, 17.341], [6.669, 2.652, 21.949], [0.346, 6.276, 18.342], [1.418, 2.658, 21.951], [1.595, 9.64, 19.759], [6.76, 6.294, 19.778], [8.08, 0.907, 21.468], [8.76, 9.154, 16.882], [8.037, 2.655, 23.426], [0.278, 9.593, 17.882], [4.078, 7.901, 23.047], [9.328, 7.905, 23.052], [7.73, 4.367, 19.332], [6.664, 6.152, 21.95], [9.331, 4.404, 23.053], [2.784, 6.157, 23.418], [4.083, 0.901, 23.05], [1.679, 6.216, 19.868], [3.319, 3.455, 15.212], [6.666, 9.653, 21.949], [0.299, 7.907, 21.662], [4.092, 6.319, 18.922], [4.141, 6.791, 16.179], [0.169, 7.89, 12.696], [4.153, 9.615, 19.424], [9.332, 0.907, 23.054], [3.081, 7.994, 19.46], [0.301, 0.91, 21.663], [2.829, 4.402, 21.464], [1.414, 6.156, 21.946], [1.132, 4.508, 17.963], [3.302, 9.457, 15.73], [0.299, 4.406, 21.66], [5.507, 7.409, 11.341], [1.904, 0.512, 17.596], [5.38, 2.952, 15.607], [7.084, 9.686, 16.994], [1.094, 5.476, 13.089], [7.3, 3.629, 13.966], [10.438, 2.578, 16.64], [6.42, 8.26, 17.889], [5.066, 2.593, 12.361], [7.094, 6.33, 16.153], [2.244, 1.501, 9.669], [8.917, 9.614, 13.899], [6.926, 1.127, 13.149], [8.73, 5.902, 15.811], [1.606, 7.432, 14.782], [2.738, 7.795, 16.034], [1.47, 4.099, 15.076], [6.531, 9.957, 15.376], [8.558, 1.639, 15.214], [6.896, 0.825, 17.748], [2.342, 9.87, 13.083], [7.802, 0.302, 14.446]]}, "run_times": ["melt and quench of 2 cells with the learned potential PET-MAD, 64 runs (166 atoms): 2,563 to 6,130 s each on 4 vCPUs (AMD EPYC, Intel Xeon).", "r²SCAN relaxation, 128 runs (166 atoms): 280 to 3,673 s each on 16 vCPUs (AMD EPYC, Intel Xeon).", "HSE06 single point, 4 runs (166 atoms): 729 to 1,142 s each on 16 vCPUs (AMD EPYC)."]}